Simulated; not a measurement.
{"formula": "Ta3W2", "space_group": "I4/mmm", "property": "optical response and colour of a metal", "method": {"name": "r²SCAN", "program": "dft", "known_error": "In our tests on 21 metals, its reflectance near 633 nm missed the measured one by 4 percentage points in the median, but by 19 to 28 in copper, TiN and AuAl₂, and in an earlier test by 38 in VN."}, "notes": ["The spectrum is that of independent particles, without local fields or spin–orbit coupling. The free electrons' damping isn't calculated, but taken as 0.1 eV. The transitions between bands are smeared by 0.1 eV, and their lifetimes, which would smooth peaks and dips, are left out.", "A reflectance is a flat surface's at normal incidence, and the colour is that of its mirror reflection in daylight. They and ε are means over polarisations. The film is free-standing and has that mean ε, and the sunlight is AM1.5G. The sphere is far smaller than the wavelength, and a value for a range is a mean over photon energy.", "The lowest plasmon is taken as the first energy at which ε₁ rises through zero with an ε₂ under 2, or under 5 if that zero is sharp. The strongest peak of energy loss can lie far higher. Over 8 eV ε₁ often grazes zero, so the plasmon can be many eV wide, and another zero could have counted. Its energy hasn't been tested against measurement."], "structure": {"cell": {"a": 3.241, "c": 16.232}, "sites": [["Ta", "2a", 0, 0, 0], ["Ta", "4e", 0, 0, 0.1961], ["W", "4e", 0, 0, 0.4]], "relaxed_in": "r²SCAN", "starting_structure": "a calculated one from the Alexandria database"}, "values": {"unscreened_plasma_energy_of_free_electrons_eV": 7.1, "least_unscreened_plasma_energy_over_polarisations_eV": 6.06, "polarisation_of_plasmon_and_onset": "across c", "lowest_plasmon_eV": 23.89, "interband_onset_eV": null, "reflectance_percent": {"450 nm": 50, "550 nm": 53, "633 nm": 53, "650 nm": 53}, "permittivity_at_633_nm": {"ε1": 1.5, "ε2": 21}, "interband_ε2": {"0.5 eV": 57, "0.75 eV": 35, "1 eV": 22, "1.25 eV": 14, "1.5 eV": 14, "2 eV": 20, "3 eV": 18, "5 eV": 19}, "colour_CIELAB": {"L*": 78, "a*": 0, "b*": 3, "C*": 3}, "sunlight_absorbed_by_an_opaque_piece_percent": 36, "daylight_through_a_10_nm_film_percent": 22, "width_of_hyperbolic_range_eV": 0.0, "absorption_of_a_small_sphere_in_water_um2_per_um3": {"400 to 700 nm": 13, "700 to 1350 nm": 5.9}, "mean_interband_ε2_from_800_to_2500_nm": 25}, "ground_state": {"method": "r²SCAN", "program": "dft", "energy_above_hull_meV_per_atom": 5, "magnetic_order": "none"}, "notes_on_the_results": {"notes": ["The free electrons' plasma energy is 7.10 eV (7.6 across c and 6.1 along c). The plasmon is given for light polarised across c, where the crystal conducts best. That polarisation's ε₁ first rises through zero at 1.66 eV, but with an ε₂ of 17 that is too damped to count as a plasmon. The lowest zero that is sharp, or has little loss, is the plasmon at 23.89 eV.", "Up to 8 eV, the mean ε₂ of the transitions between bands has local peaks of 20 at 2.0 eV and 20 at 5.2 eV. For light polarised across c, the ε₂ of the transitions between bands is already over 1 at 0.3 eV, the lowest energy that is looked at, so no onset is given. A clear window, in which it stays under 1 just above the plasmon, is looked for only where the plasmon lies under 5 eV.", "The absorption of a small sphere of it in water has no strong, clear peak between 0.5 and 5 eV. The sphere's plasmon needs ε₁ near −3.5 and a small ε₂.", "From 1.67 eV to 1.82 eV, ε₁ is negative for one polarisation and positive for another. But to count as hyperbolic it has to be larger in size than ε₂ in both, and no such range is 0.05 eV wide. Within that stretch it comes nearest at 1.72 eV, where ε is 1.2 + 18i across c and −1.1 + 19i along c."]}, "run_times": {"this_property": ["r²SCAN single point with independent-particle optics (5 atoms, 675 k-points, 51 empty bands): 1.8 min on 4 vCPUs (AMD EPYC)."]}}